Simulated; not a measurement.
{"material": "amorphous Zn₄₂Zr₃₀In₂₈ oxide", "nominal_atomic_percent": {"In": 11.48, "O": 59.02, "Zn": 17.21, "Zr": 12.3}, "how_its_cells_were_made": "The learned potential PET-MAD-S 1.6 cooled 6 melts of about 102 atoms (starting temperature 3300 to 4000 K) at 74 to 250 K/ps, with its pressure corrected to DFT's, to 45% of their starting temperature, and then to 300 K in a few ps. VASP, in r²SCAN+rVV10 without spin, then relaxed each glass's atoms and volume at 0 K. Springs kept the hot anions from pairing. So fast a quench leaves more disorder than a real glass has, and the composition may really crystallise or unmix.", "cell": "Number 5 of 6. One cell's values scatter about the glass's.", "atoms_in_the_cell": {"In": 10, "O": 58, "Zn": 17, "Zr": 13}, "structure": {"method": "A learned potential's quench, last relaxed in r²SCAN+rVV10 by our DFT code.", "cubic_cell_side_angstrom": 10.839, "positions_angstrom": {"In": [[6.13, 9.58, 4.28], [3.96, 9.79, 8.4], [0.21, 4.38, 3.67], [4.38, 0.99, 5.69], [6.12, 6.46, 1.65], [3.29, 0.23, 0.28], [0.91, 0.29, 7.72], [6.85, 7.81, 7.42], [6.38, 9.45, 10.28], [5.56, 2.12, 9.04]], "O": [[6.13, 7.84, 5.37], [8.46, 9.41, 6.73], [6.34, 2.9, 0.22], [9.9, 7.56, 5.3], [10.4, 7.93, 9.61], [7.76, 0.07, 0.29], [7.81, 8.0, 9.3], [2.97, 4.52, 7.51], [6.53, 10.34, 2.43], [7.17, 8.14, 0.95], [0.75, 6.18, 7.87], [4.28, 7.29, 2.14], [7.9, 5.39, 1.05], [0.64, 9.31, 3.8], [1.5, 8.08, 0.63], [5.26, 0.56, 10.42], [6.08, 9.68, 8.16], [2.7, 7.49, 4.67], [4.22, 1.25, 1.89], [4.29, 5.41, 4.96], [9.8, 3.71, 6.96], [9.14, 0.24, 3.29], [7.0, 2.49, 2.94], [2.15, 0.62, 5.85], [1.62, 1.49, 0.58], [9.27, 5.4, 3.78], [9.67, 2.36, 0.29], [6.75, 0.53, 5.33], [2.98, 6.31, 9.95], [4.28, 9.11, 10.46], [10.15, 10.7, 9.04], [0.53, 9.42, 6.48], [4.41, 0.97, 7.71], [9.59, 7.96, 1.61], [10.48, 5.77, 0.42], [3.22, 8.77, 6.83], [1.22, 2.24, 8.14], [6.03, 4.07, 8.31], [7.61, 1.75, 8.34], [1.29, 5.95, 2.88], [0.92, 4.33, 9.62], [5.06, 6.78, 7.81], [6.68, 5.59, 3.48], [10.38, 10.45, 1.12], [3.78, 4.29, 2.35], [4.28, 2.73, 4.66], [2.13, 10.38, 9.37], [4.11, 10.17, 4.45], [8.6, 4.97, 9.26], [1.26, 3.81, 5.42], [9.93, 0.95, 5.58], [1.28, 2.28, 3.18], [5.4, 5.54, 10.72], [7.81, 6.05, 6.58], [7.33, 3.35, 5.54], [9.62, 2.86, 3.15], [8.18, 8.72, 3.85], [3.83, 3.24, 9.86]], "Zn": [[7.34, 0.16, 7.23], [0.51, 9.6, 10.48], [8.12, 4.23, 2.6], [0.55, 7.78, 2.37], [9.95, 4.07, 10.41], [4.27, 7.17, 6.02], [7.05, 4.49, 10.29], [3.24, 3.98, 5.73], [0.3, 7.47, 6.69], [3.19, 2.49, 2.94], [8.85, 1.13, 9.79], [4.54, 3.87, 0.69], [1.97, 2.68, 9.9], [5.79, 4.08, 4.43], [9.33, 9.07, 8.43], [3.39, 7.67, 0.46], [0.83, 1.8, 5.06]], "Zr": [[0.83, 4.11, 7.51], [2.29, 9.4, 5.11], [6.21, 1.27, 1.47], [7.94, 4.17, 7.37], [8.14, 6.74, 4.67], [8.28, 1.85, 4.52], [0.99, 6.45, 9.93], [9.78, 9.68, 4.97], [10.72, 1.46, 1.76], [8.84, 6.94, 0.02], [8.54, 9.67, 1.89], [4.31, 5.25, 8.82], [3.25, 6.05, 3.31]]}}, "density": {"method": "The volume that VASP's r²SCAN+rVV10 gave after the learned potential's quench.", "known_error": "It was 4% from the measured density (root mean square) in 45 oxide glasses and dense films.", "g_per_cm3": 5.7}, "thermal_conductivity": {"method": "Calculated by the harmonic theory of Allen and Feldman, in r²SCAN+rVV10 without spin, by our plane-wave PAW DFT code. That relaxed the cell's atoms again at its volume, to 0.003 eV/Å, and found its force constants by perturbation theory, at 500 eV and Γ. They were interpolated to 4×4×4 wavevectors, with the long-ranged forces of the Born charges. A mode's diffusivity sums its couplings to the others by the heat flux, and we gave that sum's delta function a Gaussian's standard deviation of 1 meV, which is four spacings of the lower half of the modes. The modes have Bose–Einstein statistics, and the structure is frozen at every temperature. Anharmonicity, the long free paths of sound waves, any electrons' heat and a film's interfaces are left out.", "known_error": "It usually reads low, and it failed its check on films. For about 55 bulk oxide glasses at room temperature, it gave a median 0.8 of the measured value, and 0.65 to 1.1 for eight in ten. About a quarter of those were measured as diffusivities, which we multiplied by our own heat capacities. For 19 oxide and nitride films the median was 0.8 too, but that range was 0.5 to 1.6, and it predicted the changes between one laboratory's films no better than assuming none. In–Zn and In–Ga–Zn oxides read 0.45 to 0.75, and no oxide of Hf or Zr could be checked. Other temperatures are nearly unchecked, and the cold values can be much lower still, as Si₃N₄'s was at 100 K.", "at_300_k_w_per_m_k": 0.837, "along_x_y_and_z_at_300_k_w_per_m_k": [0.894, 0.833, 0.784], "by_temperature_w_per_m_k": {"100 K": 0.455, "150 K": 0.611, "200 K": 0.716, "250 K": 0.788, "300 K": 0.837, "400 K": 0.896, "500 K": 0.928, "600 K": 0.947}}, "dielectric_response": {"method": "Perturbation theory in r²SCAN+rVV10 by our DFT code, on a shifted 2×2×2 mesh, with the ions' part from the harmonic modes at Γ. One soft mode can dominate that part in a cell.", "known_error": "These weren't themselves checked against measurements. In 356 oxide cells both constants were a median 2% above those of a method in VASP, whose static constant erred by about 25% against measured oxides. That one was 1.6 to 1.8 times too high for five of nine films with much La or Zr, and only 0.4 to 0.6 of the four highest measured constants, those of Nb₂O₅, SrTa₂O₆, LaLuO₃ and a bismuth borate.", "electronic_dielectric_constant": 4.27, "static_dielectric_constant": 16.5, "mean_born_charges_e": {"In": 3.25, "O": -2.32, "Zn": 2.14, "Zr": 5.03}}, "notes_on_the_results": {"remarks": ["1 of the 6 melts showed Bragg peaks at first, and ended amorphous only when cooled again, faster."]}, "run_times": ["r²SCAN+rVV10 relaxation, perturbation theory with a field and Allen–Feldman sums in our DFT code (98 atoms): 571 s on 16 vCPUs (AMD EPYC)."]}